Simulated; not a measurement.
{"formula": "Mg2GeSiN4", "space_group": "Pmn2_1", "property": "point defect", "of": {"defect": "Ge on Si's site"}, "method": {"name": "HSE06 supercell at one k-point, with the atoms held where r²SCAN left them after a search in PBEsol, and corrected for its size", "program": "VASP 6.6.1, with our DFT code for the band gap and the permittivities, and pydefect 0.10.1 for the correction", "known_error": "This sort of defect wasn't checked systematically, but donors' levels deeper than 0.1 eV were 0.3 eV from measured ones on average, and anion vacancies' 0.5 eV."}, "notes": ["Charges from +2 to −2 were calculated, in a supercell of 64 atoms whose images lie 9.8 Å apart. There, at one mean-value k-point, away from Γ, VASP relaxed 17 defect structures with PBEsol, and then, with r²SCAN, the best at each charge that the defect held. A relaxation stops, often at its first step in the second functional, once it is predicted to gain under 4 meV more in the first or 8 meV in the second, and that gain is counted. One that runs out of steps may have up to 50 meV left. The size correction (after Kumagai and Oba) uses a static permittivity of 7.2 to 9.1 by axis.", "An electron that might trap itself beside it wasn't sought. Only the nearest neighbours are listed, so longer bonds may be left out.", "The remaining notes are on the crystal's structure and ground state.", "The gap in r²SCAN is typically 20 to 30% too narrow, by our tests."], "caution": "Some of these results are doubtful; see the notes after them.", "values": {"host_band_gap_eV": 3.97, "stable_charges": null, "transition_levels": [{"charges": "+1/0", "above_valence_band_eV": null, "below_conduction_band_eV": null}]}, "structure": {"cell": {"a": 6.137, "b": 5.701, "c": 5.083}, "sites": [["Mg", "4b", 0.2497, 0.1688, 0], ["Ge", "2a", 0, 0.3494, 0.4904], ["Si", "2a", 0, 0.657, 0.99], ["N", "2a", 0, 0.377, 0.1261], ["N", "2a", 0, 0.6393, 0.6487], ["N", "4b", 0.2395, 0.8121, 0.0858]], "relaxed_in": "r²SCAN", "starting_structure": "a calculated one from the Alexandria database"}, "ground_state": {"method": "r²SCAN", "program": "our DFT code", "energy_above_hull_meV_per_atom": 55, "magnetic_order": "none"}, "notes_on_the_results": {"notes": ["VASP then ran HSE06 on two of the defect's structures and on the perfect cell, with the atoms held. Those are the states that were stable in r²SCAN or might become so, and the hybrid hasn't tested any other charge. The valence-band top is the perfect cell's highest level, moved by r²SCAN's step from its k-point to the true top, and the gap of 4.0 eV is HSE06's by our DFT code.", "The study in r²SCAN has these doubts. A hole traps itself beside it by 0.26 eV, and in the perfect crystal by perhaps 0.25 eV, so the defect hardly binds it, and the energy and levels at a charge of +1 aren't counted. The hybrid ran only on its structures, so a level beside a charge of +1 isn't settled here either.", "As the Fermi level rises through the gap, the defect's charge seems to go from +1 to 0. (+1/0) isn't settled, and came out 0.03 eV above the valence-band top and 3.94 eV below the conduction-band bottom. No negative state was found to be stable in the gap.", "Counting from the valence-band top, the study from r²SCAN's energies, in the same gap, has (+1/0) at 0.25 eV. That study's energy at a charge of +1 isn't plain r²SCAN's, whose self-interaction tends to spread a carrier. The trapped hole's energy is taken from its orbital, as calculated in the same structure without that carrier. Not all of that study's levels are settled.", "At a charge of 0, it has 4 N at 1.85 to 1.89 Å, where Si had 4 N at 1.74 to 1.78 Å. At a charge of +1, with one unpaired electron and 76% of the atoms' spin on three N, it has 4 N at 1.83 to 1.89 Å, where Si had 4 N at 1.74 to 1.78 Å.", "HSE06 often makes so wide a gap too narrow, by a few tenths of an eV or, in the widest, by over 2 eV, so levels may lie further from one edge or both than is given, and one just inside the true gap may be missed."]}, "run_times": {"this_property": ["Our DFT code, r²SCAN single point (16 atoms, 54 k-points): 10 s on 4 vCPUs (Intel Xeon 6975P-C).", "Our DFT code, HSE06 single point (16 atoms, 36 k-points): 36 s on 16 vCPUs (Intel Xeon).", "Our DFT code, r²SCAN single point with band energies (16 atoms, 108 k-points, bands at 4 k-points): 10 s on 4 vCPUs (AMD EPYC 9R45).", "Our DFT code, r²SCAN DFPT Γ-point phonons, permittivity and Born charges with their ground state (16 atoms, 54 k-points, further k-points of its own for the field's response): 78 s on 4 vCPUs (AMD EPYC 9R45).", "pydefect, finite-size charge corrections, 18 runs: 2 to 4 s each on 4 vCPUs, summing to 44 s.", "Its runs, timed or not, include those on the perfect crystal, and the semilocal search for the defect's structures."]}}